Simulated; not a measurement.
{"formula": "Hf6RhAl2", "space_group": "P-62m", "property": "relaxed structure and formation energy", "method": {"name": "r²SCAN", "program": "dft", "known_error": "On alloys and other crystals with few anions or none in our tests, it missed measured formation enthalpies by 0.05 eV per atom and volumes by 1.5% on average. Its competing phases and elements may have used any of our builds. Put on one zero, their energies agreed within 0.13 meV per atom in nine of ten, but about one magnetic run in fifty ended in another state."}, "notes": ["A learned potential took the relaxation's first steps, and DFT finished it. No distortion of lower symmetry was looked for, except any that an order of spins or orbitals brings, so the crystal may be unstable against one.", "The values with spin–orbit coupling rest on a further run, with no atom moved. All the others leave it out.", "The hull is built from a list of measured and predicted phases of these elements, in the same method. Most of those were relaxed by a learned potential and then loosely by DFT, which in a few left the potential's cell as it was.", "In our tests the cohesive energies of 22 transition metals missed by 0.4 eV per atom on average, and a compound carries its elements' errors in proportion.", "The states at the Fermi level are averaged over about 0.1 eV.", "A label such as Hf1 counts that element's sites, in the structure's order.", "The formation energy is relative to hcp Hf, fcc Rh and fcc Al.", "Our list of phases has no other structure of this formula, so none was compared."], "structure": {"cell": {"a": 7.921, "c": 3.3}, "sites": [["Hf", "3f", 0.3991, 0, 0], ["Hf", "3g", 0.7379, 0, 0.5], ["Rh", "1a", 0, 0, 0], ["Al", "2d", "1/3", "2/3", 0.5]], "relaxed_in": "r²SCAN", "before_relaxation": {"source": "a calculated one from the Alexandria database", "space_group": "P-62m", "cell": {"a": 7.957, "c": 3.297}, "sites": [["Hf", "3f", 0.3985, 0, 0], ["Hf", "3g", 0.7362, 0, 0.5], ["Rh", "1a", 0, 0, 0], ["Al", "2d", "1/3", "2/3", 0.5]]}}, "values": {"formation_energy_eV_per_atom": -0.45, "energy_above_hull_meV_per_atom": 0, "cohesive_energy_eV_per_atom": 6.09, "band_gap_eV": 0.0, "states_at_fermi_level_per_eV_per_atom": 0.89, "unenhanced_sommerfeld_coefficient_mJ_per_K2_per_mol_of_atoms": 2.09, "density_g_per_cm3": 11.37, "volume_Å3_per_atom": 19.93, "magnetic_order": "none", "formation_energy_with_spin_orbit_eV_per_atom": -0.455, "band_gap_with_spin_orbit_eV": 0.0, "states_at_fermi_level_with_spin_orbit_per_eV_per_atom": 0.89, "dimensions_of_bonding": 3, "is_polar": false, "nearest_neighbours_Å": {"Hf–Rh": 2.65, "Hf–Al": 2.93}, "neighbours": {"Hf1": "4 Al at 2.93 Å, 8 Hf (2 at 3.15, 4 at 3.23 and 2 at 3.30 Å) and 1 Rh at 3.16 Å", "Hf2": "2 Rh at 2.65 Å (77° apart), 2 Al at 2.96 Å and 10 Hf at 3.15 to 3.60 Å", "Rh": "9 Hf (6 at 2.65 and 3 at 3.16 Å)", "Al": "9 Hf (6 at 2.93 and 3 at 2.96 Å) and 2 Al at 3.30 Å"}, "shortest_distances_of_other_pairs_Å": {"Rh–Rh": 3.3}, "lowest_mixture_of_other_formulas": [{"formula": "Hf4Al3", "space_group": "P6/mmm", "share_of_atoms": 0.518, "formation_energy_eV_per_atom": -0.446, "structure_is_from": "the Materials Project"}, {"formula": "Hf2Rh", "space_group": "Fd-3m", "share_of_atoms": 0.333, "formation_energy_eV_per_atom": -0.639, "structure_is_from": "the Materials Project"}, {"formula": "Hf", "share_of_atoms": 0.148}], "energy_above_that_mixture_meV_per_atom": -6}, "notes_on_the_results": {"notes": ["The relaxed crystal is itself among the listed phases, one built by analogy with a form of Hf₆CoAl₂.", "No lower state came from starting with parallel or opposed spins."]}, "run_times": {"relaxation_and_ground_state": ["The learned potential PET-MAD, first guess at the structure, which DFT may not use (9 atoms): 14 s on 4 vCPUs (AMD EPYC).", "r²SCAN single point, 16 runs (9 atoms): from 15 s (275 k-points, light settings) to 55 s (275 k-points, spin-polarised, light settings) on 4 vCPUs (AMD EPYC), summing to 8.0 min.", "r²SCAN single point, 3 runs (18 atoms, spin-polarised, light settings): from 18 s (150 k-points) to 85 s (216 k-points) on 16 vCPUs (AMD EPYC), summing to 2.2 min.", "r²SCAN relaxation (9 atoms, 275 k-points, 5 steps): 34 s on 4 vCPUs (AMD EPYC).", "r²SCAN relaxation (9 atoms, 735 k-points, 4 steps): 20 s on 16 vCPUs (AMD EPYC).", "r²SCAN single point with band energies (9 atoms, 300 k-points, bands at 144 k-points): 17 s on 16 vCPUs (AMD EPYC).", "r²SCAN single point with density of states (9 atoms, 144 k-points, 1,152-point k-mesh for the density of states): 27 s on 4 vCPUs (AMD EPYC).", "r²SCAN+SOC single point with density of states (9 atoms, 144 k-points, 1,152-point k-mesh for the density of states): 32 s on 16 vCPUs (AMD EPYC).", "Together these used 90 vCPU-minutes."]}}